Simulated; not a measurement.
{"formula": "MgAu", "space_group": "Pm-3m", "property": "relaxed structure and formation energy", "method": {"name": "r²SCAN", "program": "dft", "known_error": "On alloys and other crystals with few anions or none in our tests, it missed measured formation enthalpies by 0.05 eV per atom and volumes by 1.5% on average."}, "notes": ["A learned potential took the relaxation's first steps, and DFT finished it. No distortion of lower symmetry was looked for, except any that an order of spins or orbitals brings, so the crystal may be unstable against one.", "The values with spin–orbit coupling rest on a further run, with no atom moved. All the others leave it out.", "The hull is built from a list of measured and predicted phases of these elements, in the same method. Most of those were relaxed by a learned potential and then loosely by DFT, which in a few left the potential's cell as it was.", "In our tests the cohesive energies of 22 transition metals missed by 0.4 eV per atom on average, and a compound carries its elements' errors in proportion.", "The states at the Fermi level are averaged over about 0.1 eV.", "The formation energy is relative to hcp Mg and fcc Au."], "values": {"formation_energy_eV_per_atom": -0.61, "energy_above_hull_meV_per_atom": 0, "cohesive_energy_eV_per_atom": 3.18, "band_gap_eV": 0.0, "states_at_fermi_level_per_eV_per_atom": 0.27, "unenhanced_sommerfeld_coefficient_mJ_per_K2_per_mol_of_atoms": 0.63, "density_g_per_cm3": 10.5, "volume_Å3_per_atom": 17.5, "magnetic_order": "none", "formation_energy_with_spin_orbit_eV_per_atom": -0.618, "band_gap_with_spin_orbit_eV": 0.0, "states_at_fermi_level_with_spin_orbit_per_eV_per_atom": 0.27, "dimensions_of_bonding": 3, "is_polar": false, "nearest_neighbours_Å": {"Mg–Au": 2.83}, "neighbours": {"Mg": "8 Au at 2.83 Å and 6 Mg at 3.27 Å", "Au": "8 Mg at 2.83 Å and 6 Au at 3.27 Å"}, "lowest_mixture_of_other_formulas": [{"formula": "Mg6Au5", "space_group": "Immm", "share_of_atoms": 0.611, "formation_energy_eV_per_atom": -0.566, "structure_is_from": "Alexandria"}, {"formula": "Mg3Au4", "space_group": "I4/mmm", "share_of_atoms": 0.389, "formation_energy_eV_per_atom": -0.547, "structure_is_by_analogy": true}], "energy_above_that_mixture_meV_per_atom": -52}, "measured": ["Measured at an unlisted temperature: a = 3.270 Å (Philips Journal of Research 39, 275, 1984; COD 1510230). The relaxed volume is 0.1% larger.", "The measured melting point is 1423 K, by thermal analysis (assessed by the Alloy Phase Diagram Program).", "Measured: volume 17.31 Å³/atom (diffraction).", "Measured: volume 17.48 Å³/atom (diffraction)."], "structure": {"cell": {"a": 3.271}, "sites": [["Mg", "1a", 0, 0, 0], ["Au", "1b", 0.5, 0.5, 0.5]], "relaxed_in": "r²SCAN", "before_relaxation": {"source": "a measured one from the Crystallography Open Database", "space_group": "Pm-3m", "cell": {"a": 3.27}, "sites": [["Mg", "1a", 0, 0, 0], ["Au", "1b", 0.5, 0.5, 0.5]]}}, "notes_on_the_results": {"notes": ["Learned potentials relaxed some other structures of this formula and put them higher, and DFT didn't calculate them, so one may still be lower. The nearest are in space groups P2_13, Pnma and P2_1/m, and are estimated to lie about 45, 50 and 55 meV per atom higher.", "The relaxed crystal is itself among the listed phases, one from the Materials Project, and the Materials Project or the COD lists a sample in its space group.", "No lower state came from starting with parallel spins."]}, "run_times": {"relaxation_and_ground_state": ["r²SCAN single point, 4 runs (2 atoms): from 2 s (256 k-points, spin-polarised) to 6 s (1,458 k-points, spin-polarised, light settings) on 4 vCPUs, summing to 14 s.", "r²SCAN relaxation, 2 runs (2 atoms, 4 steps): 8 s (6,912 k-points) and 12 s (2,916 k-points) on 4 vCPUs.", "r²SCAN single point with band energies (2 atoms, 1,372 k-points, bands at 204 k-points): 2 s on 4 vCPUs (AMD EPYC).", "r²SCAN single point with density of states (2 atoms, 4,000 k-points): 3 s on 4 vCPUs (Intel Xeon 6975P-C).", "r²SCAN+SOC single point with density of states (2 atoms, 4,000 k-points): 11 s on 4 vCPUs (AMD EPYC 9R45).", "Together these used 3.3 vCPU-minutes."]}}